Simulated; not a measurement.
{"formula": "Y2S3", "space_group": "Pnma", "property": "point defect", "of": {"defect": "interstitial Y"}, "method": {"name": "HSE06 supercell at one k-point, with the atoms held where r²SCAN left them after a search in PBEsol, and corrected for its size", "program": "VASP 6.6.1, with our DFT code for the band gap and the permittivities, and pydefect 0.10.1 for the correction"}, "notes": ["Charges from +3 to +1 were calculated, in a supercell of 60 atoms whose images lie 10.5 Å apart. There, at one mean-value k-point, away from Γ, VASP relaxed eight defect structures with PBEsol, and then, with r²SCAN, the best at each charge that the defect held. A relaxation stops, often at its first step in the second functional, once it is predicted to gain under 4 meV more in the first or 8 meV in the second, and that gain is counted. One that runs out of steps may have up to 50 meV left. The size correction (after Kumagai and Oba) uses a static permittivity of 16.5 to 18.2 by axis.", "Only its likeliest places were calculated, so a lower one may have been missed. Only the nearest neighbours are listed, so longer bonds may be left out.", "A shallow level's depth isn't the hybrid's own, since the model takes its mass and permittivity from the study in r²SCAN.", "The remaining notes are on the crystal's structure and ground state.", "A real form can lie above another if it is made at high pressure or temperature. DFT can also misrank two forms, as r²SCAN puts rutile above anatase, and hcp Co above bcc."], "caution": "Some of these results are doubtful; see the notes after them.", "values": {"host_band_gap_eV": 1.45, "stable_charges": [3, 2, 1, 0], "further_charges_may_be_stable": true, "transition_levels": [{"charges": "+3/+2", "above_valence_band_eV": 1.25, "below_conduction_band_eV": 0.2, "kind": "shallow donor"}, {"charges": "+2/+1", "above_valence_band_eV": 1.37, "below_conduction_band_eV": 0.09, "kind": "shallow donor"}, {"charges": "+1/0", "above_valence_band_eV": 1.43, "below_conduction_band_eV": 0.02, "kind": "shallow donor"}]}, "structure": {"cell": {"a": 10.638, "b": 3.872, "c": 10.512}, "sites": [["Y", "4c", 0.0099, 0.25, 0.1869], ["Y", "4c", 0.1916, 0.25, 0.5046], ["S", "4c", 0.1188, 0.25, 0.9445], ["S", "4c", 0.273, 0.25, 0.1949], ["S", "4c", 0.4535, 0.25, 0.8729]], "relaxed_in": "r²SCAN", "starting_structure": "a calculated one from the Materials Project"}, "ground_state": {"method": "r²SCAN", "program": "our DFT code", "energy_above_hull_meV_per_atom": 17, "magnetic_order": "none"}, "notes_on_the_results": {"notes": ["VASP then ran HSE06 on two of the defect's structures and on the perfect cell, with the atoms held. Those are the states that were stable in r²SCAN or might become so, and the hybrid hasn't tested any other charge. The valence-band top is the perfect cell's highest level, moved by r²SCAN's step from its k-point to the true top, and the gap of 1.5 eV is HSE06's by our DFT code.", "As the Fermi level rises through the gap, the defect's charge goes from +3 to +2, then +1, then 0. (+3/+2) is shallow: no deeper state of its electron was found, and a hydrogen-like model with a calculated band mass of 0.47 free-electron masses binds it by roughly 0.2 eV. (+2/+1) is shallow: no deeper state of its electron was found, and a hydrogen-like model with a calculated band mass of 0.47 free-electron masses binds it by roughly 0.087 eV. (+1/0) is shallow: no supercell had that charge, and a hydrogen-like model with a calculated band mass of 0.47 free-electron masses binds it by roughly 0.022 eV. No negative state was found to be stable in the gap.", "Counting from the valence-band top, the study from r²SCAN's energies, in the same gap, has (+3/+2) shallow, about 0.2 eV from the conduction-band bottom by a hydrogen-like model; (+2/+1) shallow, about 0.087 eV from the conduction-band bottom by a hydrogen-like model; (+1/0) shallow, about 0.022 eV from the conduction-band bottom by a hydrogen-like model.", "At a charge of +3, it has 5 S at 2.43 to 2.94 Å.", "In HSE06 some of the charge is in a band at a charge of +2, so that state is left out.", "No run was made at a charge of 0, so a deeper state there isn't ruled out. No run was made at a negative charge, since the search stops where PBEsol shows no level of the defect's own for more electrons, so such a state isn't ruled out.", "These further numbers aren't settled. A state at a charge of +2 isn't counted, since some of the charge is in a band. If it is counted, then by HSE06's own states, at +3 and +2, (+3/+2) lies 0.08 eV below the conduction-band bottom. The energy of so spread an electron depends on the cell. At its one k-point, the perfect crystal's lowest empty level lies 0.46 eV above the conduction-band bottom, and the electron gains up to 0.10 eV by exchange with itself.", "The remaining notes are on the crystal's structure and ground state.", "The crystal lies 17 meV per atom above another structure of this formula, one built by analogy with a form of Tm₂S₃, in space group Ia-3.", "Another structure of this formula, a measured one (COD 4030479) in space group P2_1/m, lies 7 meV per atom below the crystal.", "At its size, the gap in r²SCAN is typically 20 to 40% too narrow, by our tests, and can be under half the real one."], "on_the_method": {"known_error": "This sort of defect wasn't checked systematically, but donors' levels deeper than 0.1 eV were 0.3 eV from measured ones on average, and anion vacancies' 0.5 eV."}}, "run_times": {"this_property": ["Our DFT code, r²SCAN single point (20 atoms, 24 k-points): 11 s on 4 vCPUs (Intel Xeon).", "Our DFT code, HSE06 single point (20 atoms, 32 k-points): 57 s on 32 vCPUs (Intel Xeon).", "Our DFT code, r²SCAN single point with band energies (20 atoms, 48 k-points, bands at 4 k-points): 18 s on 4 vCPUs (Intel Xeon).", "Our DFT code, r²SCAN DFPT Γ-point phonons, permittivity and Born charges with their ground state (20 atoms, 72 k-points, further k-points of its own for the field's response): 2.7 min on 16 vCPUs (AMD EPYC).", "pydefect, finite-size charge corrections, 11 runs: 2 to 5 s each on 4 vCPUs, summing to 27 s.", "Its runs, timed or not, include those on the perfect crystal, and the semilocal search for the defect's structures."]}}